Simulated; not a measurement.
{"material": "LaInO₃/CaZrO₃ on LaInO₃(001)", "family": "junctions of perovskite oxides", "design": {"substrate": "LaInO3", "face": "001", "first": "LaInO3", "second": "CaZrO3"}, "junction": "LaInO₃/CaZrO₃ on LaInO₃(001)", "structure": "perovskite", "substrate": "LaInO₃", "face": "(001)", "method": {"program": "dft", "version": "0.2.0 for most permittivities and relaxations of superlattices", "settings": "PAW at 520 eV. Each layer is relaxed in r²SCAN as a strained bulk crystal. Its band edges are those of a dielectric-dependent hybrid, which is PBE0 with its share of exact exchange set once to the inverse of the layer's electronic permittivity in r²SCAN. r²SCAN adds the shifts from a finer k-mesh and from spin–orbit coupling. The potentials at the atoms of an r²SCAN superlattice line up the two layers, whose middles are held while the interfaces relax, and the barriers are the mean of its two interfaces'."}, "check_against_measurements": {"summary": "The barrier for holes was compared with five measured junctions (Schafranek et al., 2011; Treske et al., 2015; Baniecki et al., 2017; Kim et al., 2019; Hoffmann et al., 2026), which are too few for a verdict. Two of the five are photoemission values that their authors think 0.3 and 0.4 eV too small, and two more junctions were left out since laboratories disagree. Its mean error was 0.58 eV in a value, more than the measured values' mean size of 0.34 eV, and 0.43 eV in a change between two junctions, which beats predicting no change (0.73 eV) only through one of the five. Two barriers calculated as 1.1 eV were measured as 0.16 and 0.30 eV, and one calculated as −0.54 eV as 0.15 eV. HSE06, which hadn't been chosen beforehand, did better on the same five, with 0.37 eV in a value and 0.16 eV in a change. The barrier for electrons did worse than predicting no change, with a mean error of 1.2 eV on six junctions, whose values were derived from valence offsets and gaps, or from tunnelling fits that their authors call underestimates (Kim et al., 2017 and 2019; Cho et al., 2021). Alloys and the gaps are unchecked.", "properties": {"barrier for holes": {"bar": "missed, with too few cases, an error in a change of 0.43 eV, against a bar of 0.35 and 0.73 for predicting no change, and an error in a value of 0.58 eV, against a bar of 0.17", "least_change_taken_as_resolved": "0.75 eV"}}, "failed": {"barrier for electrons": "an error in a change of 0.83 eV, against a bar of 0.13 and 0.27 for predicting no change"}}, "warnings": "An alloy is one small ordered cell, the interfaces are undoped, and the atoms don't vibrate. Whether a layer could be grown, or would relax its strain, separate or take another structure, is untested. Each bulk layer keeps a centre of inversion, so a ferroelectric is calculated unpolarised. The superlattice's free planes can polarise. In five junctions with a titanate, barring their moves in the plane changed the r²SCAN line-up by up to 0.05 eV. Relaxed in the DFT code's r²SCAN, eleven alloys' lattice constants lay from 0.1% below to 0.8% above the interpolated ones, so an alloy's strains can be out by that much. Two B cations in equal amounts are in rock-salt order, whose gap may be far from a random alloy's. The layers share an AO plane at one interface and a BO₂ plane at the other, and the barriers are the mean of the two. Those planes leave no charge even where the cations' valences differ, so any electron gas is left out.", "definitions": "The barrier for electrons is the second layer's conduction edge less the first's, and that for holes is the first's valence edge less the second's. Of the four methods, the last is the result, and the only one that the check against measurements speaks of. The substrate only sets the lattice in the plane. Strain is positive under tension, against a lattice that in an alloy is interpolated linearly between calculated ones.", "barriers_from_the_first_layer_into_the_second_eV": {"r²SCAN": {"electrons": 0.391, "holes": 0.423}, "HSE06": {"electrons": 0.552, "holes": 0.506}, "dielectric-dependent hybrid": {"electrons": 0.613, "holes": 0.562}, "that hybrid with spin–orbit coupling": {"electrons": 0.604, "holes": 0.561}}, "calculated_alignment": "straddling (type I)", "layers": [{"material": "LaInO₃", "is_an_ordered_model_of_an_alloy": false, "strains_along_the_cell_vectors_in_the_plane_percent": [0.0, 0.0], "principal_strains_in_the_plane_percent": [-0.0, -0.0], "strain_along_the_growth_percent": -0.03, "mean_bonds_A": {"In–O": 2.169}, "mean_B_O_B_angles_degrees": {"in the plane": 145.2, "across the plane": 142.3}, "electronic_permittivity_r2scan": 4.48, "share_of_exact_exchange": 0.223, "orbitals_of_the_edges_r2scan": {"valence": {"O 2p": 0.937, "In 4d": 0.052, "La 4f": 0.008}, "conduction": {"O 2s": 0.246, "O 2p": 0.161, "In 5s": 0.34, "La 5s": 0.021, "La 6s": 0.221, "La 4f": 0.008}}, "gap_eV": {"r²SCAN": 3.483, "HSE06": 4.299, "dielectric-dependent hybrid": 4.78, "that hybrid with spin–orbit coupling": 4.78}, "structure_before_relaxing_A": {"symbols": ["O", "O", "O", "O", "O", "O", "O", "O", "O", "O", "O", "O", "In", "In", "In", "In", "La", "La", "La", "La"], "cell": [[5.839, 0.0, 0.0], [0.0, 5.839, 0.0], [0.0, 0.0, 8.257]], "positions": [[1.313775, 1.605725, -0.20644], [4.233275, 1.313775, 0.20644], [1.605725, 4.525225, -0.20644], [4.525225, 4.233275, 0.20644], [0.291929, 0.0, 2.06425], [2.627571, 2.9195, 2.06425], [1.313775, 1.605725, 4.33494], [4.233275, 1.313775, 3.92206], [1.605725, 4.525225, 4.33494], [4.525225, 4.233275, 3.92206], [-0.291929, 0.0, 6.19275], [3.211429, 2.9195, 6.19275], [0.0, 0.0, 0.0], [2.9195, 2.9195, 0.0], [0.0, 0.0, 4.1285], [2.9195, 2.9195, 4.1285], [2.9195, 0.0, 2.06425], [0.0, 2.9195, 2.06425], [2.9195, 0.0, 6.19275], [0.0, 2.9195, 6.19275]]}, "structure_after_relaxing_A": {"symbols": ["O", "O", "O", "O", "O", "O", "O", "O", "O", "O", "O", "O", "In", "In", "In", "In", "La", "La", "La", "La"], "cell": [[5.839, 0.0, 0.0], [0.0, 5.839, 0.0], [0.0, 0.0, 8.254455]], "positions": [[1.163292, 1.755191, 7.760958], [4.082792, 1.164309, 0.493497], [1.756208, 4.674691, 7.760958], [4.675708, 4.083809, 0.493497], [0.657483, 0.253598, 2.063614], [2.262017, 3.173098, 2.063614], [1.163292, 1.755191, 4.620725], [4.082792, 1.164309, 3.63373], [1.756208, 4.674691, 4.620725], [4.675708, 4.083809, 3.63373], [5.181517, -0.253598, 6.190842], [3.576983, 2.665902, 6.190842], [0.0, 0.0, 0.0], [2.9195, 2.9195, 0.0], [0.0, 0.0, 4.127228], [2.9195, 2.9195, 4.127228], [2.993059, -0.274889, 2.063614], [-0.073559, 2.644611, 2.063614], [2.845941, 0.274889, 6.190842], [0.073559, 3.194389, 6.190842]]}}, {"material": "CaZrO₃", "is_an_ordered_model_of_an_alloy": false, "strains_along_the_cell_vectors_in_the_plane_percent": [2.96, 2.96], "principal_strains_in_the_plane_percent": [2.96, 2.96], "strain_along_the_growth_percent": -1.64, "mean_bonds_A": {"Zr–O": 2.123}, "mean_B_O_B_angles_degrees": {"in the plane": 149.0, "across the plane": 142.3}, "electronic_permittivity_r2scan": 4.27, "share_of_exact_exchange": 0.234, "orbitals_of_the_edges_r2scan": {"valence": {"O 2p": 0.991, "Zr 4p": 0.008}, "conduction": {"O 2p": 0.025, "Zr 4d": 0.975}}, "gap_eV": {"r²SCAN": 4.298, "HSE06": 5.357, "dielectric-dependent hybrid": 5.955, "that hybrid with spin–orbit coupling": 5.945}, "structure_before_relaxing_A": {"symbols": ["O", "O", "O", "O", "O", "O", "O", "O", "O", "O", "O", "O", "Zr", "Zr", "Zr", "Zr", "Ca", "Ca", "Ca", "Ca"], "cell": [[5.839, 0.0, 0.0], [0.0, 5.839, 0.0], [0.0, 0.0, 7.880741]], "positions": [[1.313775, 1.605725, -0.197019], [4.233275, 1.313775, 0.197019], [1.605725, 4.525225, -0.197019], [4.525225, 4.233275, 0.197019], [0.29195, 0.0, 1.970185], [2.62755, 2.9195, 1.970185], [1.313775, 1.605725, 4.137389], [4.233275, 1.313775, 3.743352], [1.605725, 4.525225, 4.137389], [4.525225, 4.233275, 3.743352], [-0.29195, 0.0, 5.910556], [3.21145, 2.9195, 5.910556], [0.0, 0.0, 0.0], [2.9195, 2.9195, 0.0], [0.0, 0.0, 3.940371], [2.9195, 2.9195, 3.940371], [2.9195, 0.0, 1.970185], [0.0, 2.9195, 1.970185], [2.9195, 0.0, 5.910556], [0.0, 2.9195, 5.910556]]}, "structure_after_relaxing_A": {"symbols": ["O", "O", "O", "O", "O", "O", "O", "O", "O", "O", "O", "O", "Zr", "Zr", "Zr", "Zr", "Ca", "Ca", "Ca", "Ca"], "cell": [[5.839, 0.0, 0.0], [0.0, 5.839, 0.0], [0.0, 0.0, 7.888844]], "positions": [[1.195645, 1.726315, 7.455356], [4.115145, 1.193185, 0.433488], [1.723855, 4.645815, 7.455356], [4.643355, 4.112685, 0.433488], [0.629379, 0.23767, 1.972211], [2.290121, 3.15717, 1.972211], [1.195645, 1.726315, 4.37791], [4.115145, 1.193185, 3.510934], [1.723855, 4.645815, 4.37791], [4.643355, 4.112685, 3.510934], [5.209621, -0.23767, 5.916633], [3.548879, 2.68183, 5.916633], [0.0, 0.0, 0.0], [2.9195, 2.9195, 0.0], [-0.0, 0.0, 3.944422], [2.9195, 2.9195, 3.944422], [2.978643, -0.256697, 1.972211], [-0.059143, 2.662803, 1.972211], [2.860357, 0.256697, 5.916633], [0.059143, 3.176197, 5.916633]]}}], "superlattice": {"thicknesses_A": {"CaZrO₃": 21.7, "LaInO₃": 26.8}, "atoms_held": [1, 3, 6, 8, 11, 14, 17, 20, 23, 26, 29, 31, 34, 36, 39, 42, 45, 48, 51, 53, 56, 59, 63, 66, 70, 73, 76, 79, 82, 85, 89, 92, 95, 98, 102, 105, 108, 111, 115, 118], "structure_before_relaxing_A": {"symbols": ["O", "O", "O", "O", "O", "O", "O", "O", "O", "O", "O", "O", "O", "O", "O", "O", "O", "O", "O", "O", "O", "O", "O", "O", "O", "O", "O", "O", "O", "O", "O", "O", "O", "Zr", "Zr", "Zr", "Zr", "Zr", "Zr", "Zr", "Zr", "Zr", "Zr", "Zr", "Ca", "Ca", "Ca", "Ca", "Ca", "Ca", "Ca", "Ca", "Ca", "Ca", "Ca", "O", "O", "O", "O", "O", "O", "O", "O", "O", "O", "O", "O", "O", "O", "O", "O", "O", "O", "O", "O", "O", "O", "O", "O", "O", "O", "O", "O", "O", "O", "O", "O", "O", "O", "O", "O", "O", "O", "O", "In", "In", "In", "In", "In", "In", "In", "In", "In", "In", "In", "In", "In", "La", "La", "La", "La", "La", "La", "La", "La", "La", "La", "La", "La", "La"], "cell": [[5.839, 0.0, 0.0], [0.0, 5.839, 0.0], [0.0, 0.0, 48.5213]], "positions": [[1.195645, 1.726315, 48.087812], [1.195645, 1.726315, 7.455356], [1.195645, 1.726315, 15.3442], [4.115145, 1.193185, 8.322332], [4.115145, 1.193185, 16.211176], [1.723855, 4.645815, 48.087812], [1.723855, 4.645815, 7.455356], [1.723855, 4.645815, 15.3442], [4.643355, 4.112685, 8.322332], [4.643355, 4.112685, 16.211176], [0.629379, 0.23767, 1.972211], [0.629379, 0.23767, 9.861055], [0.629379, 0.23767, 17.749899], [2.290121, 3.15717, 1.972211], [2.290121, 3.15717, 9.861055], [2.290121, 3.15717, 17.749899], [1.195645, 1.726315, 4.37791], [1.195645, 1.726315, 12.266754], [1.195645, 1.726315, 20.155598], [4.115145, 1.193185, 3.510934], [4.115145, 1.193185, 11.399778], [4.115145, 1.193185, 19.288622], [1.723855, 4.645815, 4.37791], [1.723855, 4.645815, 12.266754], [1.723855, 4.645815, 20.155598], [4.643355, 4.112685, 3.510934], [4.643355, 4.112685, 11.399778], [4.643355, 4.112685, 19.288622], [5.209621, 5.60133, 5.916633], [5.209621, 5.60133, 13.805477], [3.548879, 2.68183, 5.916633], [3.548879, 2.68183, 13.805477], [3.548879, 2.68183, 21.694321], [0.0, 0.0, -0.0], [0.0, 0.0, 7.888844], [0.0, 0.0, 15.777688], [2.9195, 2.9195, 7.888844], [2.9195, 2.9195, 15.777688], [0.0, 0.0, 3.944422], [0.0, 0.0, 11.833266], [0.0, 0.0, 19.72211], [2.9195, 2.9195, 3.944422], [2.9195, 2.9195, 11.833266], [2.9195, 2.9195, 19.72211], [2.978643, 5.582303, 1.972211], [2.978643, 5.582303, 9.861055], [2.978643, 5.582303, 17.749899], [5.779857, 2.662803, 1.972211], [5.779857, 2.662803, 9.861055], [5.779857, 2.662803, 17.749899], [2.860357, 0.256697, 5.916633], [2.860357, 0.256697, 13.805477], [0.059143, 3.176197, 5.916633], [0.059143, 3.176197, 13.805477], [0.059143, 3.176197, 21.694321], [1.163292, 1.755191, 23.264438], [1.163292, 1.755191, 31.518893], [1.163292, 1.755191, 39.773348], [4.082792, 1.164309, 24.251432], [4.082792, 1.164309, 32.505887], [4.082792, 1.164309, 40.760341], [4.082792, 1.164309, 0.493497], [1.756208, 4.674691, 23.264438], [1.756208, 4.674691, 31.518893], [1.756208, 4.674691, 39.773348], [4.675708, 4.083809, 24.251432], [4.675708, 4.083809, 32.505887], [4.675708, 4.083809, 40.760341], [4.675708, 4.083809, 0.493497], [0.657483, 0.253598, 25.821548], [0.657483, 0.253598, 34.076004], [0.657483, 0.253598, 42.330458], [2.262017, 3.173098, 25.821548], [2.262017, 3.173098, 34.076004], [2.262017, 3.173098, 42.330458], [1.163292, 1.755191, 28.37866], [1.163292, 1.755191, 36.633114], [1.163292, 1.755191, 44.88757], [4.082792, 1.164309, 27.391664], [4.082792, 1.164309, 35.64612], [4.082792, 1.164309, 43.900574], [1.756208, 4.674691, 28.37866], [1.756208, 4.674691, 36.633114], [1.756208, 4.674691, 44.88757], [4.675708, 4.083809, 27.391664], [4.675708, 4.083809, 35.64612], [4.675708, 4.083809, 43.900574], [5.181517, 5.585402, 21.694321], [5.181517, 5.585402, 29.948776], [5.181517, 5.585402, 38.203232], [5.181517, 5.585402, 46.457686], [3.576983, 2.665902, 29.948776], [3.576983, 2.665902, 38.203232], [3.576983, 2.665902, 46.457686], [0.0, 0.0, 23.757934], [0.0, 0.0, 32.012389], [0.0, 0.0, 40.266845], [2.9195, 2.9195, 23.757934], [2.9195, 2.9195, 32.012389], [2.9195, 2.9195, 40.266845], [2.9195, 2.9195, -0.0], [0.0, 0.0, 27.885162], [0.0, 0.0, 36.139618], [0.0, 0.0, 44.394072], [2.9195, 2.9195, 27.885162], [2.9195, 2.9195, 36.139618], [2.9195, 2.9195, 44.394072], [2.993059, 5.564111, 25.821548], [2.993059, 5.564111, 34.076004], [2.993059, 5.564111, 42.330458], [5.765441, 2.644611, 25.821548], [5.765441, 2.644611, 34.076004], [5.765441, 2.644611, 42.330458], [2.845941, 0.274889, 21.694321], [2.845941, 0.274889, 29.948776], [2.845941, 0.274889, 38.203232], [2.845941, 0.274889, 46.457686], [0.073559, 3.194389, 29.948776], [0.073559, 3.194389, 38.203232], [0.073559, 3.194389, 46.457686]]}, "structure_after_relaxing_A": {"symbols": ["O", "O", "O", "O", "O", "O", "O", "O", "O", "O", "O", "O", "O", "O", "O", "O", "O", "O", "O", "O", "O", "O", "O", "O", "O", "O", "O", "O", "O", "O", "O", "O", "O", "Zr", "Zr", "Zr", "Zr", "Zr", "Zr", "Zr", "Zr", "Zr", "Zr", "Zr", "Ca", "Ca", "Ca", "Ca", "Ca", "Ca", "Ca", "Ca", "Ca", "Ca", "Ca", "O", "O", "O", "O", "O", "O", "O", "O", "O", "O", "O", "O", "O", "O", "O", "O", "O", "O", "O", "O", "O", "O", "O", "O", "O", "O", "O", "O", "O", "O", "O", "O", "O", "O", "O", "O", "O", "O", "O", "In", "In", "In", "In", "In", "In", "In", "In", "In", "In", "In", "In", "In", "La", "La", "La", "La", "La", "La", "La", "La", "La", "La", "La", "La", "La"], "cell": [[5.839, 0.0, 0.0], [0.0, 5.839, 0.0], [0.0, 0.0, 48.5213]], "positions": [[1.175998, 1.640431, 47.984608], [1.195645, 1.726315, 7.455356], [1.193665, 1.732172, 15.345276], [4.115145, 1.193185, 8.322332], [4.119053, 1.197041, 16.217227], [1.682449, 4.632339, 47.997471], [1.723855, 4.645815, 7.455356], [1.729348, 4.652831, 15.351555], [4.643355, 4.112685, 8.322332], [4.646946, 4.112939, 16.201958], [0.633148, 0.258836, 1.96672], [0.629379, 0.23767, 9.861055], [0.633001, 0.246756, 17.749627], [2.277269, 3.195519, 1.994603], [2.290121, 3.15717, 9.861055], [2.284202, 3.151677, 17.748875], [1.187257, 1.737263, 4.374076], [1.195645, 1.726315, 12.266754], [1.229127, 1.697639, 20.193848], [4.110413, 1.19534, 3.497853], [4.115145, 1.193185, 11.399778], [4.112769, 1.181572, 19.308435], [1.722238, 4.66045, 4.376843], [1.723855, 4.645815, 12.266754], [1.734165, 4.645633, 20.148492], [4.651895, 4.118133, 3.513246], [4.643355, 4.112685, 11.399778], [4.626477, 4.130755, 19.238336], [5.208057, 5.609128, 5.916392], [5.209621, 5.60133, 13.805477], [3.546692, 2.682206, 5.917394], [3.548879, 2.68183, 13.805477], [3.571103, 2.719238, 21.681845], [-0.029871, -0.034643, 0.026071], [0.0, 0.0, 7.888844], [0.002685, 0.001404, 15.776612], [2.9195, 2.9195, 7.888844], [2.921485, 2.919654, 15.778193], [-0.004898, 0.004076, 3.946761], [0.0, 0.0, 11.833266], [-0.011157, -0.006116, 19.72082], [2.916174, 2.920225, 3.930413], [2.9195, 2.9195, 11.833266], [2.940953, 2.931978, 19.726155], [2.952307, 5.558719, 1.983081], [2.978643, 5.582303, 9.861055], [2.978179, 5.57959, 17.740207], [5.811599, 2.672462, 2.00158], [5.779857, 2.662803, 9.861055], [5.789184, 2.667203, 17.729089], [2.855863, 0.263256, 5.915182], [2.860357, 0.256697, 13.805477], [0.055806, 3.179787, 5.914552], [0.059143, 3.176197, 13.805477], [0.078057, 3.181002, 21.825273], [1.162009, 1.750344, 23.271168], [1.163292, 1.755191, 31.518893], [1.161858, 1.754602, 39.778378], [4.040859, 1.121348, 24.182229], [4.082792, 1.164309, 32.505887], [4.084819, 1.161614, 40.769408], [4.069914, 1.036259, 0.354261], [1.778369, 4.690933, 23.327558], [1.756208, 4.674691, 31.518893], [1.7591, 4.67284, 39.776404], [4.664996, 4.081819, 24.261921], [4.675708, 4.083809, 32.505887], [4.676914, 4.080725, 40.769442], [4.786994, 4.021454, 0.375779], [0.646058, 0.254218, 25.825876], [0.657483, 0.253598, 34.076004], [0.659519, 0.243635, 42.330523], [2.266028, 3.163379, 25.833268], [2.262017, 3.173098, 34.076004], [2.267661, 3.164756, 42.333863], [1.173682, 1.746812, 28.388603], [1.163292, 1.755191, 36.633114], [1.173751, 1.729985, 44.880577], [4.08771, 1.163945, 27.379043], [4.082792, 1.164309, 35.64612], [4.087729, 1.145688, 43.919614], [1.762227, 4.6731, 28.37581], [1.756208, 4.674691, 36.633114], [1.755105, 4.655732, 44.889005], [4.688266, 4.074005, 27.397408], [4.675708, 4.083809, 35.64612], [4.685664, 4.065297, 43.921112], [5.233855, 5.564391, 21.681243], [5.18147, 5.585454, 29.949209], [5.181517, 5.585402, 38.203232], [5.227507, 5.606049, 46.491691], [3.582018, 2.663206, 29.951792], [3.576983, 2.665902, 38.203232], [3.565138, 2.671013, 46.461951], [0.004429, -0.009904, 23.761324], [0.0, 0.0, 32.012389], [0.000477, -0.004021, 40.267269], [2.908379, 2.919906, 23.761447], [2.9195, 2.9195, 32.012389], [2.921903, 2.916411, 40.268005], [2.944592, 2.893438, 0.012544], [-0.000296, 0.000312, 27.886336], [0.0, 0.0, 36.139618], [0.007615, -0.019212, 44.395687], [2.927806, 2.914865, 27.889533], [2.9195, 2.9195, 36.139618], [2.921679, 2.906298, 44.39777], [2.986571, 5.552377, 25.825651], [2.993059, 5.564111, 34.076004], [2.994457, 5.55709, 42.336243], [5.775638, 2.646876, 25.806218], [5.765441, 2.644611, 34.076004], [5.770845, 2.63457, 42.333473], [2.856561, 0.274818, 21.827833], [2.844255, 0.274419, 29.948474], [2.845941, 0.274889, 38.203232], [2.84803, 0.260682, 46.468342], [0.076764, 3.194474, 29.942743], [0.073559, 3.194389, 38.203232], [0.078429, 3.153217, 46.457895]]}}, "run_times": ["r²SCAN relaxation of a strained layer in the DFT code, 4 runs (20 atoms): 38 to 165 s each on 16 vCPUs (AMD EPYC, Intel Xeon).", "r²SCAN bands and permittivity of a strained layer in the DFT code, 2 runs (20 atoms): 61 to 74 s each on 16 vCPUs (AMD EPYC).", "r²SCAN, HSE06, dielectric-dependent hybrid and spin–orbit levels of a strained layer in the DFT code, 2 runs (20 atoms): 118 to 256 s each on 16 vCPUs (AMD EPYC).", "r²SCAN relaxation of the superlattice (120 atoms): 377 s on 16 vCPUs (Intel Xeon)."]}